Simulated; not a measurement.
{"formula": "Y2Ru2Sn", "space_group": "C2/c", "property": "plasma frequency and Fermi velocity", "method": {"name": "r²SCAN", "program": "The DFT code and BoltzTraP2 26.3.1", "known_error": "In our tests on 28 metals, its plasma frequencies missed the measured ones by 13% in the median and were mostly too high, most of all in the magnets Fe and FeSn, at 1.7 and 2.6 times the measured."}, "notes": ["BoltzTraP2 interpolated the bands from 2100 irreducible k-points. The sums over the Fermi surface are at 300 K, without spin–orbit coupling. The plasma frequency is Drude's, unscreened. All electrons are taken to have one mean free path λ, which isn't calculated. Correlations that make electrons heavier are left out."], "values": {"plasma_frequency_eV": 2.06, "rms_fermi_velocity_1e5_m_per_s": 3.66, "resistivity_times_mean_free_path_1e-16_ohm_m2": 45.1, "lowest_plasma_frequency_eV": 1.72, "highest_plasma_frequency_eV": 2.2, "resistivity_times_mean_free_path_along_best_axis_1e-16_ohm_m2": 37.6, "resistivity_times_mean_free_path_along_worst_axis_1e-16_ohm_m2": 65.3}, "structure": {"cell": {"a": 10.053, "b": 5.524, "c": 8.068, "beta": 105.68}, "sites": [["Y", "8f", 0.145, 0.157, 0.1458], ["Ru", "8f", 0.1451, 0.3424, 0.5103], ["Sn", "4e", 0, 0.6378, 0.25]], "relaxed_in": "r²SCAN", "starting_structure": "a calculated one from the Alexandria database"}, "ground_state": {"method": "r²SCAN", "program": "dft", "energy_above_hull_meV_per_atom": 20, "magnetic_order": "none"}, "notes_on_the_results": {"notes": ["The plasma frequency is 1.72 eV along [101] and 2.20 across that direction, with a root mean square of 2.06. On their own k-mesh, these sums have 0.26 states per eV and atom at the Fermi level.", "The resistivity times λ is 37.6 × 10⁻¹⁶ Ω m² along b, 40.6 at 18° from [10−1] and 65.3 at 5° from [101], with a harmonic mean of 45.1."]}, "run_times": {"this_property": ["r²SCAN single point with band energies, 8 runs (10 atoms, 200 k-points): from 9 s (bands at 115 k-points) to 33 s (bands at 1,050 k-points) on 16 vCPUs (AMD EPYC), summing to 2.7 min.", "BoltzTraP2, band interpolation and Boltzmann transport, 4 runs (10 atoms, 7 bands): from 4 s (277 irreducible k-points) to 29 s (2,100 irreducible k-points) on 4 vCPUs (AMD EPYC), summing to 45 s.", "Together these used 47 vCPU-minutes."]}}